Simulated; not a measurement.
{"formula": "Zr2AuAl2", "space_group": "P4/mbm", "property": "electric field gradients and quadrupole couplings", "method": {"name": "r²SCAN", "program": "dft", "known_error": "These runs use's own PAW data, which differ from the ground state's."}, "notes": ["The gradients are for atoms at rest. Vzz is the tensor's principal value of largest size. A coupling is the size of eQVzz/h, for the isotope's tabulated quadrupole moment Q (Stone, IAEA, INDC(NDS)-0833, 2021).", "Spin–orbit coupling is left out, which can move the gradients at and beside Au. In our tests it moved some heavy elements' by next to nothing, and Bi's in Bi₂Se₃ by over half."], "caution": "Some of these results are doubtful; see the notes after them.", "values": {"sites": {"Zr": {"Vzz_1e21_V_per_m2": -8.86, "asymmetry": 0.05, "isotope": "91Zr", "quadrupole_coupling_size_MHz": 37.7, "highest_NQR_line_MHz": 11.3}, "Au": {"Vzz_1e21_V_per_m2": -3.48, "asymmetry": 0.0, "Vzz_axis": "along c", "isotope": "197Au", "quadrupole_coupling_size_MHz": 46.0, "highest_NQR_line_MHz": 23.0}, "Al": {"Vzz_1e21_V_per_m2": -1.59, "asymmetry": 0.08, "isotope": "27Al", "quadrupole_coupling_size_MHz": 5.64, "highest_NQR_line_MHz": 1.69}}}, "structure": {"cell": {"a": 6.592, "c": 4.322}, "sites": [["Zr", "4g", 0.1638, 0.6638, 0], ["Au", "2b", 0, 0, 0.5], ["Al", "4h", 0.3623, 0.8623, 0.5]], "relaxed_in": "r²SCAN", "starting_structure": "a calculated one from the Open Quantum Materials Database"}, "ground_state": {"method": "r²SCAN", "program": "dft", "energy_above_hull_meV_per_atom": 7, "magnetic_order": "none"}, "notes_on_the_results": {"notes": ["By Löwdin's projections in the DFT code, Au's d orbitals hold 9.49 electrons, and dxy + dx²−y² − (dxz + dyz)/2 − dz² is −0.10, with z along the axis of Vzz. These counts move charge from anions to cations, so they compare only between sites with like neighbours, and to about 0.03 electron. A positive imbalance makes Vzz more positive, but uneven p orbitals, which aren't counted, often outweigh it.", "The gradient at Au is less sure than the known error says. Those of linear gold(I) were 11 to 38% too small, and those of square-planar gold(III) up to 1.9 mm/s off, most of all where the measured one is near zero.", "At Zr and Al, a coarser mesh of k-points may change the gradient by up to a quarter, or by 0.04 × 10²¹ V/m² where it is small."]}, "run_times": {"this_property": ["r²SCAN single point with electric field gradients (10 atoms, 2,106 k-points): 90 s on 4 vCPUs (Intel Xeon).", "r²SCAN single point with electric field gradients on a coarser k-mesh as a check (10 atoms, 980 k-points): 30 s on 4 vCPUs (Intel Xeon).", "r²SCAN single point (10 atoms, 448 k-points): 17 s on 4 vCPUs (AMD EPYC).", "Together these used 9.1 vCPU-minutes."]}}